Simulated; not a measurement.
{"material": "amorphous B₆₁C₂₁N₁₈ at 2.033 g/cm³", "nominal_atomic_percent": {"B": 61.0, "C": 21.0, "N": 18.0}, "how_its_cells_were_made": "Learned potentials (NEPs) cooled 6 melts of about 100 atoms (starting temperature 3200 to 3700 K) at 7 to 32 K/ps, at the stated density. Of several coolings of each, the amorphous one of lowest energy was annealed by the learned potential PET-MAD. The amorphous ones were 6 from NEP89. VASP, in r²SCAN+rVV10 without spin, then relaxed each glass's atoms at 0 K. Springs hindered gas molecules from forming while it was hot. The density is an input. So fast a quench leaves far more dangling bonds than a real film has, and the composition may really crystallise or unmix.", "cells": 6, "density": {"method": "It's an input.", "g_per_cm3": 2.03}, "pressure": {"method": "The static pressure at that density, in r²SCAN+rVV10 by our DFT code.", "known_error": "It was within 1.5 GPa of VASP's in 19 films. It depends on the quench, and isn't a prediction of a deposited film's stress.", "gpa": -4.2}, "thermal_conductivity": {"method": "Calculated by the harmonic theory of Allen and Feldman, in r²SCAN+rVV10 without spin, by our plane-wave PAW DFT code. That relaxed each cell's atoms again at its volume, to 0.003 eV/Å, and found its force constants by perturbation theory, at 500 eV and the k-point (¼, ¼, ¼). They were interpolated to 4×4×4 wavevectors, with the long-ranged forces of the Born charges. A mode's diffusivity sums its couplings to the others by the heat flux, and we gave that sum's delta function a Gaussian's standard deviation of 2.2 to 2.3 meV, which is four spacings of the lower half of the modes. The modes have Bose–Einstein statistics, and the structure is frozen at every temperature. Anharmonicity, the long free paths of sound waves, any electrons' heat and a film's interfaces are left out.", "known_error": "It failed its check, and can read far too low. For 17 films of silicon nitride, silicon and carbon at room temperature, it gave a median 0.7 of the measured value, and 0.4 to 1.0 for eight in ten. It told them apart no better than one constant does. Hydrogenated silicon came out at a third of the measured value, and a bulk diamond-like carbon at under a tenth. Three carbon films read 0.8 to 1.5 at room temperature, and 0.4 to 0.9 at 100 K.", "numerical_tests": "In tests on ten networks' cells, more k-points moved the value at 300 K by 1% or less, and the Born charges' forces by up to 3%. Twice the atoms raised silicon's by 11%. VASP's force constants, with our own sum, agreed within about 1% in one cell.", "cautions": ["Some of these results are doubtful; see the notes after them."], "at_300_k_w_per_m_k": 1.44, "its_standard_error_over_the_cells": 0.006, "by_cell_at_300_k_w_per_m_k": {"1": 1.42, "2": 1.44, "3": 1.44, "4": 1.45, "5": 1.42, "6": 1.45}, "thermal_diffusivity_at_300_k_mm2_per_s": 0.719, "by_temperature_w_per_m_k": {"100 K": 0.408, "150 K": 0.709, "200 K": 0.993, "250 K": 1.24, "300 K": 1.44, "400 K": 1.73, "500 K": 1.91, "600 K": 2.03}, "notes_on_the_results": {"cautions": ["In every cell, halving or doubling the Gaussian changes the value at 100 K by 15 to 21%."]}}, "minimum_thermal_conductivity": {"method": "Cahill and Pohl's formula, for comparison, with the speeds of sound from Voigt's averages of VASP's r²SCAN+rVV10 elastic constants. For those a learned potential proposed how the ions follow a strain.", "known_error": "For 17 films, the value at 300 K was a median 0.75 of the measured one, and 0.55 to 1.5 for eight in ten. It told them apart no better than one constant does.", "longitudinal_and_transverse_speeds_km_per_s": [11.0, 6.36], "at_300_k_w_per_m_k": 1.7, "at_high_temperature_w_per_m_k": 2.9}, "thermodynamics": {"method": "Our harmonic sums over the same r²SCAN+rVV10 modes of our DFT code, at constant volume.", "known_error": "They weren't checked against measurements. They leave out anharmonicity, expansion, the glass transition and the configurational entropy.", "heat_capacity_j_per_g_k": {"100 K": 0.185, "150 K": 0.382, "200 K": 0.594, "250 K": 0.799, "300 K": 0.984, "400 K": 1.28, "500 K": 1.5, "600 K": 1.65}, "vibrational_entropy_at_300_k_j_per_k_and_mole_of_atoms": 7.56, "zero_point_energy_mev_per_atom": 134.0}, "vibrations": {"method": "Our sums over the same harmonic r²SCAN+rVV10 modes and Allen–Feldman diffusivities of our DFT code, with the cells pooled. A participation ratio is 1 where all atoms share a mode's energy equally.", "known_error": "They weren't checked against measurements. In four cells of various glasses, VASP's wavenumbers agreed within about 5 cm⁻¹ (root mean square). So small a cell describes the lowest band poorly, and overstates a localised mode's participation ratio.", "columns": ["per cent of the modes", "their mean diffusivity in mm²/s", "per cent of the conductivity at 300 K", "their mean participation ratio at Γ", "per cent of the infrared intensity at Γ, by the Born charges of every cell"], "by_wavenumber_per_cm": {"0 to 100": [0.7, 3.165, 6.2, 0.14, 0.0], "100 to 200": [4.6, 1.113, 14.8, 0.37, 0.7], "200 to 300": [6.8, 0.88, 16.0, 0.43, 1.2], "300 to 400": [8.2, 0.768, 15.2, 0.44, 1.8], "400 to 500": [10.1, 0.679, 14.2, 0.47, 2.0], "500 to 600": [11.0, 0.638, 12.3, 0.47, 2.5], "600 to 700": [11.2, 0.6, 9.6, 0.47, 2.6], "700 to 800": [8.8, 0.529, 5.4, 0.45, 3.4], "800 to 900": [6.9, 0.455, 2.8, 0.37, 4.2], "900 to 1000": [6.8, 0.321, 1.5, 0.33, 7.9], "1000 to 1100": [7.3, 0.25, 0.9, 0.3, 12.4], "1100 to 1200": [7.1, 0.205, 0.6, 0.26, 20.7], "1200 to 1300": [5.9, 0.182, 0.3, 0.2, 21.2], "1300 to 1400": [2.9, 0.147, 0.1, 0.12, 11.1], "1400 to 1500": [1.0, 0.03, 0.0, 0.04, 2.7], "1500 to 1600": [0.3, 0.026, 0.0, 0.04, 1.5], "1600 to 1700": [0.1, 0.008, 0.0, 0.03, 0.4], "1700 to 1800": [0.2, 0.006, 0.0, 0.03, 0.7], "1800 to 1900": [0.2, 0.051, 0.0, 0.03, 2.4], "1900 to 2000": [0.1, 0.018, 0.0, 0.02, 0.5]}}, "dielectric_response": {"method": "Perturbation theory in r²SCAN+rVV10 by our DFT code, on a shifted 2×2×2 mesh, with the ions' part from the harmonic modes at Γ. One soft mode can dominate that part in a cell, so these are medians over every cell.", "known_error": "These weren't checked against measurements, and defect levels in a quenched cell's gap can inflate them. In 16 cells the electronic constant was a median 7% above that of a method in VASP, and the static one 11%.", "electronic_dielectric_constant": 7.89, "static_dielectric_constant": 11.0, "mean_born_charges_e": {"B": 1.26, "C": -1.65, "N": -2.33}}, "run_times": ["r²SCAN+rVV10 relaxation, perturbation theory with a field and Allen–Feldman sums in our DFT code, 6 runs (99 to 101 atoms): 425 to 486 s each on 16 vCPUs (AMD EPYC)."]}